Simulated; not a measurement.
{"formula": "CrMnFe2N", "space_group": "P4/mmm", "property": "electric field gradients and quadrupole couplings", "method": {"name": "r²SCAN", "program": "dft", "known_error": "In our tests on 74 crystals, none a known magnet or with a U, 83 quadrupole couplings lay typically 10% from the measured ones, but small ones can be far off, and in four salts with nearly degenerate d orbitals Fe's Mössbauer splittings were mostly 1.6 to 3 times too large."}, "notes": ["The gradients are for atoms at rest. Vzz is the tensor's principal value of largest size. A coupling is the size of eQVzz/h, for the isotope's tabulated quadrupole moment Q (Stone, IAEA, INDC(NDS)-0833, 2021).", "The gradients are those of the magnetic state, whose order, uneven filling of the orbitals or slight distortion can give a site a gradient or an asymmetry that the structure's symmetry forbids. Where it makes a site's atoms differ, the largest is given. An NQR line leaves out the hyperfine field of that order, which would split it.", "The remaining notes are on the crystal's structure and ground state.", "r²SCAN can give a metal moments that are too large, or that the real one lacks, and can choose the wrong order.", "r²SCAN puts the magnetic metals Cr, Fe and Co too low in energy beside many of their compounds, so this crystal's energy above the hull may be too high."], "caution": "Some of these results are doubtful; see the notes after them.", "values": {"sites": {"Cr": {"Vzz_1e21_V_per_m2": -6.95, "asymmetry": 0.0, "isotope": "53Cr", "quadrupole_coupling_size_MHz": 25.2, "highest_NQR_line_MHz": 12.6}, "Mn": {"Vzz_1e21_V_per_m2": -2.57, "asymmetry": 0.0, "Vzz_axis": "along c", "isotope": "55Mn", "quadrupole_coupling_size_MHz": 20.5, "highest_NQR_line_MHz": 6.14}, "Fe": {"Vzz_1e21_V_per_m2": 4.58, "asymmetry": 0.8}, "N": {"Vzz_1e21_V_per_m2": -1.93, "asymmetry": 0.0, "isotope": "14N", "quadrupole_coupling_size_MHz": 0.955, "highest_NQR_line_MHz": 0.716}}}, "structure": {"cell": {"a": 3.821, "c": 3.939}, "sites": [["Cr", "1a", 0, 0, 0], ["Mn", "1c", 0.5, 0.5, 0], ["Fe", "2e", 0, 0.5, 0.5], ["N", "1b", 0, 0, 0.5]], "relaxed_in": "r²SCAN", "starting_structure": "a calculated one from the Alexandria database"}, "ground_state": {"method": "r²SCAN", "program": "dft", "energy_above_hull_meV_per_atom": 206, "magnetic_order": "ferrimagnetic"}, "notes_on_the_results": {"notes": ["By Löwdin's projections, Mn's d orbitals hold 5.66 electrons, and dxy + dx²−y² − (dxz + dyz)/2 − dz² is −0.11, with z along the axis of Vzz. These counts move charge from anions to cations, so they compare only between sites with like neighbours, and to about 0.03 electron. A positive imbalance makes Vzz more positive, but uneven p orbitals, which aren't counted, often outweigh it.", "At Cr, Fe and N, a coarser mesh of k-points may change the gradient by up to a quarter, or by 0.04 × 10²¹ V/m² where it is small."]}, "run_times": {"this_property": ["r²SCAN single point with electric field gradients (5 atoms, 6,750 k-points, spin-polarised): 93 s on 16 vCPUs (Intel Xeon).", "r²SCAN single point with electric field gradients (5 atoms, 3,136 k-points, spin-polarised): 2.0 min on 4 vCPUs (Intel Xeon).", "r²SCAN single point (5 atoms, 1,568 k-points, spin-polarised): 73 s on 4 vCPUs (Intel Xeon).", "Together these used 38 vCPU-minutes."]}}